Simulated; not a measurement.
{"formula": "NiAlCrO4", "space_group": "P4_1", "property": "lattice thermal conductivity", "of": {"temperature_K": 300}, "method": {"name": "the phonons' Boltzmann equation with three-phonon, four-phonon and isotope scattering but none by spins, and wave-like tunnelling between branches, on forces from r²SCAN+U", "program": "The DFT code, phono3py 4.13 and FourPhonon 1.3, with our own scripts for the force constants", "known_error": "In our test of r²SCAN near 300 K on 44 crystals that are bonded in three dimensions, it lay typically 13% above single crystals' measured values and 50% above polycrystals', and one in ten was off by a factor of 2. None of those was a metal or a magnet, or held hydrogen."}, "notes": ["The crystal is taken as perfectly ordered, and any mixing of its elements on one kind of site, as in a solid solution, would usually lower the conductivity, and greatly if their masses differ widely.", "The conductivity is a mean over directions, for the perfect lattice as it is at 0 K, whether or not that survives to this temperature.", "The force constants were fitted to the forces in 70 randomly displaced supercells, with Born charges found by perturbation theory with PBEsol+U, on the crystal as relaxed in that, with a U of 2.8 eV on Cr and 6.2 eV on Ni.", "The forces are those of the ferrimagnetic state that was calculated, at 0 K. Heat that the spins carry is left out, and so is their scattering of phonons. That scattering would lower the lattice's part, above all where the spins are disordered. In our test at 300 K, MnF₂, MnO and MnTe, and NiO and Fe₂O₃ with a U, came out at 0.7 to 1.4 times their measured conductivities, but Cr₂O₃ at 3.4 times.", "The strongest bonds set the cubic forces' share, which says little of a loosely held atom.", "The carriers' medians are weighted by the heat that each mode carries, and that of the free path needn't be the product of the other two. These medians follow whichever modes still carry the heat, so more scattering can raise them.", "Branches are counted from the lowest at each wavevector.", "The phonons' mesh has 245 wavevectors, and a listed mode's share of the heat is that of all its equivalent wavevectors together. The modes nearest Γ also stand for the longer waves that the mesh misses, so their shares, and those of the lowest frequencies, depend on the mesh.", "Tunnelling between branches is in the conductivity, and is left out of the shares of the heat and of the medians.", "An element's sites are numbered in the order in which the structure lists them.", "The heat capacity and the diffusivity too are the vibrations' alone.", "Wavevectors q are in the reciprocal axes of the conventional cell.", "The remaining notes are on the crystal's structure and ground state.", "In our tests on oxides, the gap in r²SCAN with a U missed measured ones by 0.5 eV on average, and was about as often too wide as too narrow.", "r²SCAN+U can choose the wrong magnetic order, or give one to a crystal that really has none.", "With a U, an order of the d orbitals can distort a crystal far more than it really does."], "structure": {"cell": {"a": 5.771, "c": 8.297}, "sites": [["Ni", "4a", 0.2389, 0.2565, 0], ["Al", "4a", 0.2579, 0.5101, 0.3772], ["Cr", "4a", 0.0104, 0.7411, 0.1193], ["O", "4a", 0.0277, 0.2689, 0.3805], ["O", "4a", 0.035, 0.7528, 0.3581], ["O", "4a", 0.2487, 0.4871, 0.6084], ["O", "4a", 0.2729, 0.5197, 0.1481]], "relaxed_in": "r²SCAN+U (U = 2.4 eV on Ni and 1 eV on Cr)", "starting_structure": "a calculated one from the Open Quantum Materials Database"}, "values": {"conductivity_W_per_m_K": 9.2, "conductivity_by_axis_W_per_m_K": {"a": 8.7, "b": 8.7, "c": 10}, "isotopically_pure_conductivity_W_per_m_K": 9.3, "conductivity_in_100_nm_grains_W_per_m_K": 6.4, "conductivity_by_axis_within_one_100_nm_grain_W_per_m_K": {"a": 6.3, "b": 6.3, "c": 6.8}, "frequency_below_which_heat_is_carried_in_100_nm_grains_cm-1": {"50%": 113, "90%": 305}, "percent_of_heat_by_the_lowest_three_branches_in_100_nm_grains": 54, "lattice_thermal_diffusivity_mm2_per_s": 3.1, "isochoric_heat_capacity_MJ_per_m3_K": 2.95, "heat_carriers": {"median_free_path_nm": 35, "median_speed_km_per_s": 3.9, "median_lifetime_ps": 7.5, "percent_of_heat_capacity_that_carries_half_the_heat": 1.0}, "frequency_below_which_heat_is_carried_cm-1": {"50%": 92, "90%": 281}, "percent_of_heat_by_frequency_cm-1": {"0 to 50": 14, "50 to 100": 40, "100 to 150": 23, "150 to 200": 3, "200 to 250": 5, "250 to 300": 8, "300 to 350": 3, "over 350": 5}, "percent_of_heat_by_branch": {"1": 16, "2": 26, "3": 24, "4": 7, "5": 4, "6": 0, "7 to 84": 23}, "modes_that_carry_the_most_heat": [{"branch": 3, "at": "q = (1/7, 0, 0)", "equivalent_wavevectors": 4, "frequency_cm-1": 64, "speed_km_per_s": 7.5, "lifetime_ps": 19, "percent_of_heat": 5.7}, {"branch": 3, "at": "q = (0, 0, 1/5)", "equivalent_wavevectors": 2, "frequency_cm-1": 63, "speed_km_per_s": 7.7, "lifetime_ps": 34, "percent_of_heat": 5.2}, {"branch": 3, "at": "q = (1/7, 0, 1/5)", "equivalent_wavevectors": 8, "frequency_cm-1": 93, "speed_km_per_s": 7.3, "lifetime_ps": 11, "percent_of_heat": 5.1}, {"branch": 2, "at": "q = (1/7, 0, 0)", "equivalent_wavevectors": 4, "frequency_cm-1": 38, "speed_km_per_s": 4.6, "lifetime_ps": 36, "percent_of_heat": 4.1}, {"branch": 2, "at": "q = (1/7, 1/7, 1/5)", "equivalent_wavevectors": 8, "frequency_cm-1": 65, "speed_km_per_s": 4.6, "lifetime_ps": 16, "percent_of_heat": 2.7}, {"branch": 2, "at": "q = (1/7, 0, 1/5)", "equivalent_wavevectors": 8, "frequency_cm-1": 44, "speed_km_per_s": 4.1, "lifetime_ps": 16, "percent_of_heat": 2.4}, {"branch": 2, "at": "q = (0, 0, 1/5)", "equivalent_wavevectors": 2, "frequency_cm-1": 37, "speed_km_per_s": 4.5, "lifetime_ps": 40, "percent_of_heat": 2.0}, {"branch": 3, "at": "q = (1/7, 1/7, 1/5)", "equivalent_wavevectors": 8, "frequency_cm-1": 107, "speed_km_per_s": 6.4, "lifetime_ps": 6.2, "percent_of_heat": 2.0}], "heat_capacity_weighted_anharmonic_linewidth_percent_of_frequency": 0.96, "cubic_forces_at_classical_thermal_displacements_percent_of_harmonic": 14, "four_phonon_percent_of_heat_carrying_phonons_scattering": 3, "tunnelling_percent_of_conductivity": 6}, "ground_state": {"method": "r²SCAN+U", "program": "dft", "energy_above_hull_meV_per_atom": 35, "magnetic_order": "ferrimagnetic"}, "notes_on_the_results": {"notes": ["The conductivity would be 3% higher without four-phonon scattering, and 1% lower in the relaxation-time approximation.", "Our own correction for the longest sound waves, which phono3py's mesh samples poorly, gives 14% of the conductivity.", "The grains' walls are taken to scatter every phonon. The conductivity in grains includes 0.60 W/(m K) of tunnelling, which was calculated again with the walls' scattering added to the modes' widths. The values by axis within one grain include tunnelling.", "Tunnelling isn't calculated again for the mean values without four-phonon scattering and with one isotope of each element, but is held at 0.59 W/(m K).", "By the fitted force constants, the lowest optical mode at Γ is 99 cm⁻¹, moving the atoms mostly perpendicular to c, with 37% of its kinetic energy on O (12% on O1 and 12% on O2), 27% on Cr, 23% on Ni and 13% on Al; and the lowest mode of the waves that double the cell, at X, is 80 cm⁻¹, moving the atoms mostly perpendicular to c, with 36% of its kinetic energy on Ni, 32% on O, 16% on Cr and 16% on Al. A mode can be low because its atoms are heavy, so these shares needn't show which atom is held most loosely.", "A separate calculation of its harmonic spectrum, by frozen waves, found no imaginary mode at its own wavevectors.", "The remaining notes are on the crystal's structure and ground state.", "The crystal's relaxation began in space group P4_122 with 28 atoms in the primitive cell, and didn't keep that symmetry."]}, "run_times": {"this_property": ["Drawing of randomly displaced supercells: 4 s on 4 vCPUs (Intel Xeon).", "r²SCAN+U single point, 74 runs (spin-polarised): from 33 s (84 atoms, 2×2×2 k-mesh) to 13 min (140 atoms, 9 k-points) on 16 vCPUs, summing to 3.8 h.", "PBEsol+U single point, 2 runs (28 atoms, 36 k-points, spin-polarised): 28 to 34 s each on 4 vCPUs (Intel Xeon).", "PBEsol+U search for the lowest filling of the orbitals (28 atoms, 8 k-points, spin-polarised, light settings): 3.3 min on 4 vCPUs (Intel Xeon).", "PBEsol+U relaxation, 2 runs (28 atoms, spin-polarised): 34 s (150 k-points, 2 steps) and 48 s (36 k-points, 7 steps) on 16 vCPUs (Intel Xeon).", "PBEsol+U single point with band energies, 3 runs (28 atoms, 150 k-points, spin-polarised): from 13 s (bands at 11 k-points) to 68 s (bands at 54 k-points) on 16 vCPUs, summing to 2.3 min.", "PBEsol+U DFPT permittivity and Born charges with their ground state (28 atoms, 64 k-points, spin-polarised): 20 min on 16 vCPUs (Intel Xeon).", "phono3py and FourPhonon, phonon Boltzmann transport with three-phonon scattering and randomly sampled four-phonon processes, after a fit of force constants to given forces (28 atoms, 245 three-phonon q-points): 13 min on 16 vCPUs (Intel Xeon).", "Together these used 71 vCPU-hours."]}}